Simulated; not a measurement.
{"formula": "Ba3SrCa2Mo2O12", "space_group": "P-4m2", "property": "piezoelectric response", "method": {"name": "r²SCAN, from the Berry phases and stresses of strained cells, the Born charges and the vibrations at Γ, at 0 K", "program": "dft", "known_error": "In our tests of r²SCAN on three crystals like wurtzite, d₃₃ was 2 to 20% from the measured one, and a soft crystal's coefficients, or those whose electrons' and atoms' parts largely cancel, can be much further off."}, "notes": ["The remaining notes are on the crystal's structure and ground state.", "The gap in r²SCAN is typically 20 to 30% too narrow, by our tests."], "structure": {"cell": {"a": 5.909, "c": 8.354}, "sites": [["Ba", "1a", 0, 0, 0], ["Ba", "1b", 0.5, 0.5, 0], ["Ba", "1c", 0.5, 0.5, 0.5], ["Sr", "1d", 0, 0, 0.5], ["Ca", "2g", 0, 0.5, 0.2493], ["Mo", "2g", 0, 0.5, 0.7463], ["O", "2g", 0, 0.5, 0.5184], ["O", "2g", 0, 0.5, 0.9771], ["O", "8l", 0.2281, 0.2693, 0.7462]], "relaxed_in": "r²SCAN", "starting_structure": "a calculated one from the Materials Project"}, "values": {"largest_longitudinal_e_C_per_m2": null, "largest_longitudinal_d_pC_per_N": null, "largest_shear_d_pC_per_N": null, "size_of_hydrostatic_d_pC_per_N": null, "largest_longitudinal_g_mV_m_per_N": null, "largest_thickness_coupling_k2_percent": null, "largest_shear_thickness_coupling_k2_percent": null, "largest_clamped_film_e31f_C_per_m2": null, "largest_harvesting_figure_GPa": null, "e_C_per_m2": null, "d_pC_per_N": null}, "ground_state": {"method": "r²SCAN", "program": "dft", "energy_above_hull_meV_per_atom": 18, "magnetic_order": "none"}, "notes_on_the_results": {"notes": ["No reliable coefficients were found. A vibration at Γ is imaginary, at 120i cm⁻¹, so in r²SCAN the crystal would distort, unless zero-point motion or heat holds it. The response to a strain is given only at a minimum. That vibration's kinetic energy is 99% O. Moving the atoms along the vibration at 120i cm⁻¹ would lower the space group to Pm or C2, or further, depending on how its components are combined."]}, "run_times": {"this_property": ["r²SCAN DFPT Γ-point phonons, permittivity and Born charges with their ground state (20 atoms, 64 k-points, further k-points of its own for the field's response): 74 s on 16 vCPUs (AMD EPYC)."]}}